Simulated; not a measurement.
{"formula": "Sc3Pt2", "space_group": "R-3", "property": "plasma frequency and Fermi velocity", "method": {"name": "r²SCAN", "program": "The DFT code and BoltzTraP2 26.3.1", "known_error": "In our tests on 28 metals, its plasma frequencies missed the measured ones by 13% in the median and were mostly too high, most of all in the magnets Fe and FeSn, at 1.7 and 2.6 times the measured."}, "notes": ["BoltzTraP2 interpolated the bands from 2940 irreducible k-points. The sums over the Fermi surface are at 300 K, without spin–orbit coupling. The plasma frequency is Drude's, unscreened. All electrons are taken to have one mean free path λ, which isn't calculated. Correlations that make electrons heavier are left out."], "structure": {"cell": {"a": 8.175, "c": 15.697}, "sites": [["Sc", "3a", 0, 0, 0], ["Sc", "6c", 0, 0, 0.1978], ["Sc", "18f", 0.0049, 0.2596, 0.5946], ["Pt", "18f", 0.0139, 0.6248, 0.5696]], "relaxed_in": "r²SCAN", "starting_structure": "a guess, made by putting other elements into a known structure and scaling its cell"}, "values": {"plasma_frequency_eV": 1.8, "rms_fermi_velocity_1e5_m_per_s": 1.51, "resistivity_times_mean_free_path_1e-16_ohm_m2": 25.7, "lowest_plasma_frequency_eV": 1.74, "highest_plasma_frequency_eV": 1.91, "resistivity_times_mean_free_path_along_best_axis_1e-16_ohm_m2": 22.6, "resistivity_times_mean_free_path_along_worst_axis_1e-16_ohm_m2": 27.6}, "ground_state": {"method": "r²SCAN", "program": "dft", "energy_above_hull_meV_per_atom": 42, "magnetic_order": "none"}, "notes_on_the_results": {"notes": ["The plasma frequency is 1.74 eV in the ab plane and 1.91 along c, with a root mean square of 1.80. On their own k-mesh, these sums have 1.10 states per eV and atom at the Fermi level.", "The resistivity times λ is 27.6 × 10⁻¹⁶ Ω m² in the ab plane and 22.6 along c, with a harmonic mean of 25.7.", "The remaining notes are on the crystal's structure and ground state.", "The crystal lies 42 meV per atom above another structure of this formula, one from OQMD in space group P-3m1."]}, "run_times": {"this_property": ["r²SCAN single point with band energies, 11 runs (15 atoms, 162 k-points): from 12 s (bands at 56 k-points) to 2.0 min (bands at 980 k-points) on 16 vCPUs (Intel Xeon), summing to 13 min.", "BoltzTraP2, band interpolation and Boltzmann transport, 5 runs (15 atoms, 7 bands): from 4 s (56 irreducible k-points) to 63 s (2,940 irreducible k-points) on 4 vCPUs (AMD EPYC), summing to 84 s.", "Together these used 3.6 vCPU-hours."]}}